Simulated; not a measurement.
{"formula": "Fe2TiGe", "space_group": "Fm-3m", "property": "orbital make-up of the electronic states", "method": {"name": "r²SCAN, with Löwdin's projections of the states", "program": "our DFT code", "known_error": "In our tests on 61 crystals, our DFT code and VASP agreed within 0.05 eV on a centre and 1 point on a share nine times in ten, but another choice of orbitals often changes a share by 10 to 60% of itself, and typically moves a centre by 0.1 eV, or by 0.3 for an early metal's d and 0.7 for a metal's p."}, "notes": ["Our DFT code projects the states on free atoms' orbitals, made orthogonal by Löwdin's method, and our own script averages over energy, so counts and shares are approximate.", "A shell's centre is the mean energy of the middle 80% of its filled states, over all its element's atoms, and its marks are the means around their 10% and 90% points. Its count includes its share of the bonds, so a formally empty shell has one too.", "Energies are from the valence-band top, and states are counted down to −12 eV, or −17 for Ti 3d, Ge 4s and Ge 4p. A shell may have gaps between its marks, so its centre is a mean and needn't be a level. Weight in a distant band can pull a mark far out, and the centre too.", "The shares of the highest filled and the lowest empty state are means over any states that are degenerate with them. Those within 0.3 eV can differ, since a flatter band nearby can outweigh that state.", "The rest of the states lies in shells that aren't named, such as most elements' outer s, or in no orbital, as between the atoms. Most metals' empty p shells aren't projected on, so their neighbours' counts and shares take in part of that weight.", "The remaining notes are on the crystal's structure and ground state.", "r²SCAN puts the magnetic metals Cr, Fe and Co too low in energy beside many of their compounds, so one that has been made can seem unstable, most of all where that element is among its competing phases.", "In an intermetallic compound, boride, carbide or silicide of a transition metal, the gap in r²SCAN can be too wide as well as too narrow."], "structure": {"cell": {"a": 5.735}, "sites": [["Fe", "8c", 0.25, 0.25, 0.25], ["Ti", "4a", 0, 0, 0], ["Ge", "4b", 0.5, 0.5, 0.5]], "relaxed_in": "r²SCAN", "starting_structure": "a calculated one from the Open Quantum Materials Database"}, "values": {"filled_shells": {"Fe 3d": {"electrons_per_atom": 7.1, "centre_eV": -1.91, "lower_mark_eV": -3.9, "upper_mark_eV": -0.9}, "Ti 3d": {"electrons_per_atom": 3.0, "centre_eV": -2.66, "lower_mark_eV": -5.6, "upper_mark_eV": -1.5}, "Ge 4s": {"electrons_per_atom": 1.3, "centre_eV": -10.34, "lower_mark_eV": -11.3, "upper_mark_eV": -6.9}, "Ge 4p": {"electrons_per_atom": 3.2, "centre_eV": -4.67, "lower_mark_eV": -6.3, "upper_mark_eV": -2.4}}, "shares_within_0.3_eV_of_the_valence_band_top_percent": {"Fe 3d": 71, "Ti 3d": 20, "Ge 4p": 2, "the rest": 7}, "shares_within_0.3_eV_of_the_conduction_band_bottom_percent": {"Fe 3d": 88, "Ti 3d": 7, "Ge 4p": 4, "the rest": 1}, "shares_of_the_highest_filled_state_percent": {"Fe 3d": 60, "Ti 3d": 30, "the rest": 10}, "shares_of_the_lowest_empty_state_percent": {"Fe 3d": 100}}, "ground_state": {"method": "r²SCAN", "program": "our DFT code", "energy_above_hull_meV_per_atom": 95, "magnetic_order": "none"}, "run_times": {"this_property": ["Our DFT code, r²SCAN single point with density of states (4 atoms, 9×9×9 k-mesh, 17×17×17 k-mesh for the density of states): 9 s on 4 vCPUs (AMD EPYC)."]}}